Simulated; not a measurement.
{"formula": "Rb2KRhF6", "space_group": "I4/m", "property": "relaxed structure and formation energy", "method": {"name": "r²SCAN", "program": "dft", "known_error": "On oxides and halides in our tests, it missed measured formation enthalpies by 0.07 eV per atom and volumes by 1% on average. Its competing phases and elements may have used any of our builds. Put on one zero, their energies agreed within 0.13 meV per atom in nine of ten, but about one magnetic run in fifty ended in another state."}, "notes": ["A learned potential took the relaxation's first steps, and DFT finished it. No distortion of lower symmetry was looked for, except any that an order of spins or orbitals brings, so the crystal may be unstable against one.", "The hull is built from a list of measured and predicted phases of these elements, in the same method. Most of those were relaxed by a learned potential and then loosely by DFT, which in a few left the potential's cell as it was.", "In our tests the cohesive energies of 22 transition metals missed by 0.4 eV per atom on average, and a compound carries its elements' errors in proportion.", "A label such as F1 counts that element's sites, in the structure's order.", "The formation energy is relative to bcc Rb, bcc K, fcc Rh and F₂ molecules.", "In our tests on compounds of Rh, Ir, Pd, Pt or Au with oxygen or a halogen, the gap in r²SCAN was typically 30 to 50% narrower than HSE06's, which may itself be too wide."], "caution": "Some of these results are doubtful; see the notes after them.", "structure": {"cell": {"a": 6.253, "c": 8.983}, "sites": [["Rb", "4d", 0, 0.5, 0.25], ["K", "2a", 0, 0, 0], ["Rh", "2b", 0, 0, 0.5], ["F", "4e", 0, 0, 0.2789], ["F", "8h", 0.2371, 0.3225, 0]], "relaxed_in": "r²SCAN", "before_relaxation": {"source": "a calculated one from the Alexandria database", "space_group": "I4/m", "cell": {"a": 6.359, "c": 9.168}, "sites": [["Rb", "4d", 0, 0.5, 0.25], ["K", "2a", 0, 0, 0], ["Rh", "2b", 0, 0, 0.5], ["F", "4e", 0, 0, 0.2793], ["F", "8h", 0.2316, 0.3304, 0]]}}, "values": {"formation_energy_eV_per_atom": -2.632, "energy_above_hull_meV_per_atom": 0, "cohesive_energy_eV_per_atom": 3.94, "band_gap_eV": 2.78, "gap_is_direct": false, "least_direct_gap_eV": 2.8, "density_g_per_cm3": 4.04, "volume_Å3_per_atom": 17.56, "magnetic_order": "none", "dimensions_of_bonding": 3, "is_polar": false, "nearest_neighbours_Å": {"Rh–F": 1.98, "K–F": 2.5, "Rb–F": 2.91}, "neighbours": {"Rb": "12 F (4 at 2.91, 4 at 3.14 and 4 at 3.44 Å) [distorted RbF₁₂ cuboctahedron]", "K": "6 F (4 at 2.50 and 2 at 2.51 Å) [KF₆ octahedron]", "Rh": "6 F (4 at 1.98 and 2 at 1.99 Å) [RhF₆ octahedron]", "F1": "1 Rh at 1.99 Å, 1 K at 2.51 Å and 4 Rb at 3.14 Å", "F2": "1 Rh at 1.98 Å, 1 K at 2.50 Å and 4 Rb (2 at 2.91 and 2 at 3.44 Å)"}, "shortest_distances_of_other_pairs_Å": {"Rb–K": 3.85, "Rb–Rh": 3.85}, "lowest_mixture_of_other_formulas": [{"formula": "Rb3RhF6", "space_group": "P2_1/c", "share_of_atoms": 0.667, "formation_energy_eV_per_atom": -2.605, "structure_is_from": "Alexandria"}, {"formula": "K3RhF6", "space_group": "P2_1/c", "share_of_atoms": 0.333, "formation_energy_eV_per_atom": -2.639, "structure_is_by_analogy": true}], "energy_above_that_mixture_meV_per_atom": -16}, "measured": ["Measured on Rb2KRhF6 (elpasolite, Fm-3m): density 4.01 g/cm³ (powder).", "Measured on KRb2RhF6 (Fm-3m): volume 17.48 Å³/atom (diffraction)."], "notes_on_the_results": {"notes": ["Another structure of this formula, one built by analogy with a form of Rb₂KInF₆, in space group P2_1/c, is level with the crystal, and has nearly the same volume.", "Another structure of this formula, a measured one (COD 1539954) in space group Fm-3m, lies 3 meV per atom above the crystal, which counts as a tie, and has nearly the same volume.", "No moments survive from a start with parallel spins.", "The band gap is indirect, from the zone-boundary point k = (0.5, 0.5, 0.5) to the zone-boundary point k = (0, 0, 1). The least direct gap lies at the zone-boundary point k = (0, 0, 1). Here k is in the reciprocal axes of the conventional cell."]}, "run_times": {"relaxation_and_ground_state": ["The learned potential PET-MAD, first guess at the structure, which DFT may not use (10 atoms): 9 s on 4 vCPUs (AMD EPYC).", "r²SCAN single point, 2 runs (10 atoms): 10 s (6×6×6 k-mesh) and 17 s (4×4×4 k-mesh, spin-polarised) on 4 vCPUs (Intel Xeon).", "r²SCAN relaxation (10 atoms, 4×4×4 k-mesh, 5 steps): 9 s on 4 vCPUs (Intel Xeon).", "r²SCAN single point with band energies, 2 runs (10 atoms, 4×4×4 k-mesh): 12 s (bands at 63 k-points) and 13 s (bands at 42 k-points) on 4 vCPUs (Intel Xeon).", "Together these used 4.7 vCPU-minutes."]}}